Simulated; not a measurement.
{"subject": "Diffusion of one Mo adatom on Cu(100) with Pt in a quarter of its top layer", "series": ["Adatoms on Cu(100) with Pt in a quarter of its top layer, in which the adatom changes", "Mo adatoms on Cu(100), with a solute in a quarter of its top layer, in which the solute changes"], "substrate": "The cell has Cu₇₆Pt₄ and one adatom, in 10.07 × 10.07 Å at 90°, and is 22.6 Å high. It was cut from the fcc crystal (a = 3.561 Å in r²SCAN+rVV10), with close-packed rows along x, and its lowest 32 atoms are held. The added element's arrangement is a chosen model, p(2×2), and wasn't compared with others, such as mixed, clustered or misfitted ones. The clean slab was relaxed in each semilocal method, also from one random shake, which found nothing lower by over 0.02 eV. No other reconstruction was tried, whatever the real face does.", "method": {"r²SCAN+rVV10": "Plane-wave PAW in the DFT code, with a cutoff of 570 eV (the middle of a smooth one), 3 × 3 k-points centred on Γ, Gaussian smearing of 0.15 eV extrapolated to zero, and a dipole correction. Spin is collinear, with a free moment. Each site and saddle is converged to 0.03 eV/Å on DFT's own forces, and each saddle's DFT curvature along its path is negative or nearly zero, unless a doubt says otherwise. Forces had an SCF tolerance of 1e-6 eV an atom, which is looser than the default. Each energy had the default, and the program's search for lower electronic states.", "PBEsol": "Converged in the same way at its own lattice constant (+0.1%), with a cutoff of 420 eV. Its points began at r²SCAN+rVV10's, and it had no search of its own for other sites or paths.", "RPBE": "Converged in the same way at its own lattice constant (+3.2%), with a cutoff of 420 eV. Its points began at r²SCAN+rVV10's, and it had no search of its own for other sites or paths.", "search": "The learned potential PET-MAD-S v1.6.0 and then PET-OMat-S v1.0.0, corrected to this case's 41 r²SCAN+rVV10 points, proposed the structures. From 9 unlike places it found 1 site and traced 2 paths between sites, and 5 exchanges with one surface atom, of which DFT followed the lowest if it came within about 0.6 eV of the hops. Every energy here is DFT's, but which sites a saddle joins, and the stability of each point in other directions, rest on that corrected potential.", "left_out": "The energies have no zero-point or thermal part, and no spin–orbit coupling. The cell is neutral, and the surface has no defects but those named."}, "known_errors": ["No measurement on a strained, capped, alloyed or partly covered metal was compared. Against 87 measured barriers on flat faces, mostly of metals, r²SCAN+rVV10's median error is 26% (0.08 eV), more often too high than too low, which misses our mark of 20%. Between cases that share an adatom or a substrate and differ by over 0.1 eV, it has the right order in 169 of 186 pairs, with a mean error of 47% of the mean difference. The measurements have errors too, and those of different laboratories sometimes differ severalfold. On the 67 that all three have, the median errors are 25% in r²SCAN+rVV10, 26% in PBEsol and 19% in RPBE.", "Against 26 measured adsorption energies of metal atoms, nearly all on metals, r²SCAN+rVV10's median error is 26% (0.53 eV; always guessing the measured median gives 15%), and it binds too strongly in 21. That misses our mark of 10%.", "A harder search from other starts, begun on another potential, was made for 24 random cases of this sort. It changed none of 31 barriers by over 0.03 eV, and 2 more had a value in only one of the searches. Rearranged structures are only met by chance, and it met one over 0.1 eV below the usual search's lowest in 1 of those cases. In one its lowest site was 1.6 eV (20%) higher.", "In 15 random cases on flat metals, two more layers with a finer k-mesh and more vacuum changed barriers by a mean of 0.01 eV (2% of their mean size) and at most 0.03 eV, and adsorption energies by a mean of 0.04 eV (1% or less of their mean size) and at most 0.14 eV. In 1 case the larger cell gave no barrier. In one more the two cells' lowest sites were unlike structures, 2.8 eV apart.", "In 11 random cases on flat metals, a wider cell changed barriers by a mean of 0.01 eV (3% of their mean size) and at most 0.07 eV, and adsorption energies by a mean of 0.04 eV (1% of their mean size) and at most 0.11 eV. In one more the two cells' lowest sites were unlike structures, 1.1 eV apart."], "meanings": "An adsorption energy is from the clean slab and the free atom, and is negative where the atom binds. A barrier for hopping is the highest saddle on the lowest route that was found from the adatom's lowest site to a copy of it, less that site's energy. A structure counts as rearranged, and not as a site, if an atom of the slab has left its place, or if the adatom lies over 2 Å below where it would touch the slab from above (by covalent radii).", "energies_eV": {"barrier for hopping, in the easiest direction": {"r²SCAN+rVV10": 0.519, "PBEsol": 0.707, "RPBE": 0.629}, "adsorption energy": {"r²SCAN+rVV10": -3.015, "PBEsol": -3.618, "RPBE": -2.547}}, "not_found": ["The barrier for exchange with a surface atom isn't given in r²SCAN+rVV10, PBEsol and RPBE, as r²SCAN+rVV10's lowest route slides a whole endless row of the surface, which only so small a cell allows. That route's top lies 0.79, 0.47 and 0.59 eV above the site."], "agreement_between_methods": ["The barrier for hopping spans 0.188 eV among these 3 methods, or 30% of their mean size.", "The adsorption energy spans 1.071 eV among these 3 methods, or 35% of their mean size.", "They agree on the sign of each energy that more than one of them gives."], "rates_per_second": {"about": "At 25, 100, 250 and 400 °C, for crossing one copy of that saddle from the site that its barrier counts from, by transition-state theory with no tunnelling or recrossing. Every method takes r²SCAN+rVV10's prefactors, which treat the adatom alone, on a held slab, as a quantum harmonic oscillator. The prefactors haven't been checked against measurements, and an error of 0.1 eV in a barrier changes a rate 49-fold at 25 °C and 5.6-fold at 400 °C.", "hopping, in the easiest direction": {"prefactor": "3.0e12, 3.0e12, 2.9e12, 2.9e12 (from vibrations of 2.5, 2.9 and 4.2 THz at the site, and 2.4 and 4.2 THz across the saddle)", "r²SCAN+rVV10": "5.0e3, 2.9e5, 2.9e7, 3.8e8", "PBEsol": "3.3e0, 8.3e2, 4.6e5, 1.5e7", "RPBE": "6.9e1, 9.4e3, 2.6e6, 5.7e7", "fastest_over_slowest": "1.5e3, 3.5e2, 65, 26"}}, "routes_in_r²SCAN+rVV10": {"barrier for hopping, in the easiest direction": "Routes of this height span the whole plane. On the corrected potential one of them has 2 moves, of 2.5 and 2.6 Å, and advances by (-5.0, 0.0) Å."}, "sites_and_saddles_in_r²SCAN+rVV10": {"lowest site": {"place": "a fourfold hollow", "nearest_neighbours_A": "1 Pt at 2.56, 3 Cu at 2.61", "height_over_the_clean_slab's_outermost_atom_A": 1.86, "most_displaced_atom_of_the_slab": "Pt, by 0.07 Å", "adatom's_Bader_charge_e": 0.53, "adatom's_Hirshfeld_moment_muB": 3.72, "cell's_moment_muB": 4.23, "change_in_the_work_function_eV": -0.69, "atoms_around_the_adatom_A": "Mo 0.00 0.00 0.00; Pt 1.29 1.30 -1.79; Cu -1.27 -1.26 -1.90; Cu 1.31 -1.27 -1.87; Cu -1.28 1.31 -1.87; Cu 0.01 0.02 -3.67"}, "saddle of the hop": {"energy_over_the_lowest_site_eV": 0.519, "place": "0.2 Å from a bridge", "nearest_neighbours_A": "1 Cu at 2.44, 1 Cu at 2.54", "height_over_the_clean_slab's_outermost_atom_A": 1.88, "most_displaced_atom_of_the_slab": "Cu, by 0.29 Å", "adatom's_Bader_charge_e": 0.51, "adatom's_Hirshfeld_moment_muB": 4.16, "cell's_moment_muB": 4.65, "change_in_the_work_function_eV": -0.67, "adatom's_rough_share_of_the_motion_along_the_path": 0.95, "atoms_around_the_adatom_A": "Mo 0.00 0.00 0.00; Cu 1.15 0.00 -2.15; Cu -1.54 0.00 -2.03; Pt 0.98 2.46 -1.80; Pt 0.98 -2.46 -1.80; Cu -1.53 2.48 -1.84; Cu -1.53 -2.48 -1.84; Cu -0.26 1.28 -3.74; Cu -0.26 -1.28 -3.74; Cu 3.57 0.00 -1.96"}, "saddle of the exchange, whose barrier isn't given": {"nearest_neighbours_A": "1 Cu at 2.35, 1 Cu at 2.47, 1 Cu at 2.49, 1 Pt at 2.64, 1 Pt at 2.66", "height_over_the_clean_slab's_outermost_atom_A": 1.41, "most_displaced_atom_of_the_slab": "Cu, by 1.82 Å, with its neighbours 1 Cu at 2.26, 1 Cu at 2.27, 1 Mo at 2.35, 1 Cu at 2.51, 1 Pt at 2.58, 1 Pt at 2.60 Å", "adatom's_Bader_charge_e": 0.68, "adatom's_Hirshfeld_moment_muB": 2.58, "cell's_moment_muB": 3.06, "change_in_the_work_function_eV": -0.31, "adatom's_rough_share_of_the_motion_along_the_path": 0.03, "atoms_around_the_adatom_A": "Mo 0.00 0.00 0.00; Cu 2.27 -0.06 -0.61; Cu -1.46 -1.28 -1.52; Cu -1.45 1.39 -1.47; Pt 1.02 2.16 -1.12; Pt 0.97 -2.24 -1.06; Cu -0.07 0.08 -3.09; Cu 2.39 0.08 -3.11; Cu -0.18 -2.47 -3.29; Cu -2.64 0.07 -3.25; Cu -1.30 -3.73 -1.42"}, "end of the exchange": {"nearest_neighbours_A": "1 Pt at 2.49, 1 Cu at 2.53, 1 Pt at 2.57, 1 Cu at 2.60, 1 Cu at 2.62, 1 Cu at 2.64, 1 Cu at 2.67, 1 Cu at 2.68, 1 Cu at 2.70", "height_over_the_clean_slab's_outermost_atom_A": 0.17, "most_displaced_atom_of_the_slab": "Cu, by 2.63 Å, with its neighbours 1 Cu at 2.41, 1 Cu at 2.42, 1 Pt at 2.53, 1 Mo at 2.53 Å", "place": "in the place of the atom that it pushed out", "adatom's_Bader_charge_e": 0.78, "adatom's_Hirshfeld_moment_muB": 1.65, "cell's_moment_muB": 2.36, "change_in_the_work_function_eV": -0.26, "atoms_around_the_adatom_A": "Mo 0.00 0.00 0.00; Pt -0.05 -2.48 -0.12; Cu 1.48 1.34 1.56; Pt -0.02 2.57 -0.06; Cu -2.58 0.08 -0.23; Cu 2.61 0.08 -0.17; Cu 1.26 -1.18 -1.99; Cu -1.30 -1.19 -2.01; Cu 1.26 1.30 -1.98; Cu -1.28 1.31 -1.98; Cu 2.48 -2.42 -0.16; Cu -2.56 -2.42 -0.17; Cu -2.53 2.59 -0.17; Cu 2.53 2.64 -0.17; Cu -0.02 0.06 -3.78"}}, "clean_surface": {"work_function_eV": {"r²SCAN+rVV10": 4.97, "PBEsol": 5.01, "RPBE": 4.68}, "top_layer's_d_band_centre_from_the_Fermi_level_eV": {"r²SCAN+rVV10": {"Cu": -2.41, "Pt": -2.5}}}, "free_atom": {"moment_muB": {"r²SCAN+rVV10": 6.0, "PBEsol": 6.0, "RPBE": 6.0}}, "notes_on_the_results": {"doubts": ["The methods give the adatom unlike spins at its lowest site, with 3.7 μB in r²SCAN+rVV10, 2.7 μB in PBEsol and 3.4 μB in RPBE."]}, "run_times": ["r²SCAN+rVV10 relaxation of a bulk metal in the DFT code (1 atoms): 8 s on 8 vCPUs (AMD EPYC).", "r²SCAN+rVV10 relaxation of a clean slab (80 atoms): 589 s on 16 vCPUs (AMD EPYC).", "search for sites and paths on the learned potential PET-MAD-S v1.6.0 (81 atoms): 653 s on 8 vCPUs (Intel Xeon).", "r²SCAN+rVV10 single points that steer the search in the DFT code, 11 runs (81 atoms): 268 to 1,005 s each on 16 vCPUs (AMD EPYC, AMD EPYC 9755, AMD EPYC 9R45, Intel Xeon).", "search for sites and paths on the learned potential PET-OMat-S v1.0.0, corrected to the DFT points so far, 3 runs (81 atoms): 189 to 425 s each on 8 vCPUs (AMD EPYC, Intel Xeon).", "r²SCAN+rVV10 points that settle a minimum, and its search for lower states, in the DFT code, 2 runs (81 atoms): 1,246 to 2,060 s each on 16 vCPUs (AMD EPYC 9755, Intel Xeon).", "r²SCAN+rVV10 points that settle a saddle, and its search for lower states, in the DFT code, 3 runs (81 atoms): 1,053 to 3,340 s each on 16 vCPUs (AMD EPYC, Intel Xeon, Intel Xeon 6975P-C).", "r²SCAN+rVV10 single point of a clean slab, with the search for lower states, in the DFT code (80 atoms): 975 s on 16 vCPUs (Intel Xeon).", "r²SCAN+rVV10 states of a free atom in the DFT code (1 atoms): 34 s on 8 vCPUs (AMD EPYC).", "r²SCAN+rVV10 single points for the adatom's vibrations in the DFT code, 2 runs (81 atoms): 893 to 1,222 s each on 16 vCPUs (AMD EPYC, Intel Xeon).", "PBEsol relaxation of a bulk metal in the DFT code (1 atoms): 7 s on 8 vCPUs (AMD EPYC).", "PBEsol relaxation of a clean slab, 2 runs (80 atoms): 19 to 314 s each on 16 vCPUs (AMD EPYC, Intel Xeon).", "PBEsol single point of a clean slab, with the search for lower states, in the DFT code (80 atoms): 501 s on 16 vCPUs (AMD EPYC).", "PBEsol states of a free atom in the DFT code (1 atoms): 10 s on 8 vCPUs (AMD EPYC).", "PBEsol points that settle a minimum, and its search for lower states, in the DFT code (81 atoms): 223 s on 16 vCPUs (AMD EPYC).", "PBEsol points that settle a saddle, and its search for lower states, in the DFT code, 3 runs (81 atoms): 378 to 845 s each on 16 vCPUs (AMD EPYC, Intel Xeon).", "RPBE relaxation of a bulk metal in the DFT code (1 atoms): 6 s on 8 vCPUs (AMD EPYC).", "RPBE relaxation of a clean slab, 2 runs (80 atoms): 35 to 230 s each on 16 vCPUs (AMD EPYC).", "RPBE single point of a clean slab, with the search for lower states, in the DFT code (80 atoms): 553 s on 16 vCPUs (Intel Xeon).", "RPBE states of a free atom in the DFT code (1 atoms): 9 s on 8 vCPUs (AMD EPYC).", "RPBE points that settle a minimum, and its search for lower states, in the DFT code (81 atoms): 1,495 s on 16 vCPUs (AMD EPYC 9755).", "RPBE points that settle a saddle, and its search for lower states, in the DFT code, 3 runs (81 atoms): 298 to 712 s each on 16 vCPUs (AMD EPYC, Intel Xeon)."]}